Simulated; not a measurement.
{"formula": "YMgInTe3", "space_group": "Cmcm", "property": "surface energy and band edges", "of": {"face": "(0 1 1)", "termination": "Mg, with Te at 0.87 Å beneath it as cut"}, "method": {"name": "r²SCAN+rVV10 on a slab, with HSE06 for the band edges that are marked so", "program": "dft", "known_error": "In our tests on ten faces, ionisation energies were on average 0.4 eV off in HSE06 and 0.8 in r²SCAN, and up to 1.1 and 1.7 too low (MgO), and seven faces' affinities 0.3 and 0.4 eV off on average, and up to 0.9 and 1.2; the surface energy is untested."}, "notes": ["The band edges are the crystal's own, and leave out the face's states in the gap.", "The cut isn't flat, but goes round some atoms.", "The cut breaks 7.1 In–Te (3.57 to 3.95 Å), 2.4 Mg–Te (2.74 Å) and 2.4 Y–Te (3.14 Å) bonds per nm², for the two new faces together.", "The slab is bare and stoichiometric. A learned potential (PET-OMat) chose its cut and starting positions, from which r²SCAN+rVV10 relaxed it, with its middle held. A reconstruction may have been missed.", "The values leave out spin–orbit coupling.", "The remaining notes are on the crystal's structure and ground state.", "The gap in r²SCAN+rVV10 is typically 20 to 30% too narrow, by our tests."], "structure": {"cell": {"a": 4.444, "b": 14.933, "c": 11.675}, "sites": [["Y", "4a", 0, 0, 0], ["Mg", "4c", 0, 0.4628, 0.25], ["In", "4c", 0, 0.7542, 0.25], ["Te", "4c", 0, 0.0774, 0.25], ["Te", "8f", 0, 0.3616, 0.0539]], "relaxed_in": "r²SCAN+rVV10", "starting_structure": "a calculated one from the Open Quantum Materials Database", "slab": {"atoms": 60, "thickness_A": 23.0, "surface_cell": {"a": 4.44, "b": 18.96, "gamma": 90.0}}}, "values": {"surface_energy_J_per_m2": 0.43, "ionisation_energy_eV": 4.67, "electron_affinity_eV": 3.34, "ionisation_energy_hse06_eV": 4.81, "electron_affinity_hse06_eV": 3.19, "gap_at_face_eV": 1.23, "filled_surface_states_above_valence_top_eV": 0.11, "tensile_surface_stress_averaged_over_directions_N_per_m": 0.2, "outer_atoms_move_out_from_slab_middle_A": {"Mg": -0.1}}, "ground_state": {"method": "r²SCAN+rVV10", "program": "dft", "energy_above_hull_meV_per_atom": 65, "magnetic_order": "none"}, "run_times": {"this_property": ["The learned potential PET-OMat, first guess at the structure, which DFT may not use (12 atoms): 9 s on 4 vCPUs (AMD EPYC).", "The learned potential PET-OMat, screening and relaxations of candidate slabs, 4 runs (at most 128 atoms): from 71 s (1 face) to 4.2 min (14 faces) on 16 vCPUs, summing to 8.9 min.", "r²SCAN+rVV10 relaxation in a fixed cell, 6 runs (cell with vacuum): from 26 s (36 atoms, 8 k-points, 4 steps) to 82 s (72 atoms, 4 k-points, 7 steps) on 16 vCPUs (AMD EPYC), summing to 4.5 min.", "r²SCAN+rVV10 single point, 6 runs: from 12 s (12 atoms, 32 k-points) to 54 s (24 atoms, 10 k-points, cell with vacuum) on 4 vCPUs (AMD EPYC), summing to 2.5 min.", "r²SCAN+rVV10 single point, 8 runs (cell with vacuum): from 13 s (36 atoms, 3 k-points) to 53 s (60 atoms, 10 k-points) on 16 vCPUs (AMD EPYC), summing to 4.0 min.", "r²SCAN+rVV10 single point with band energies, 3 runs (cell with vacuum): from 35 s (36 atoms, 10 k-points, bands at 21 k-points) to 94 s (72 atoms, 4 k-points, bands at 12 k-points) on 16 vCPUs (AMD EPYC), summing to 3.5 min.", "r²SCAN+rVV10 single point with band energies, 2 runs (12 atoms, bands at 1 k-point): 10 s (24 k-points) and 13 s (48 k-points) on 4 vCPUs (AMD EPYC).", "HSE06 single point with band energies (12 atoms, 48 k-points, bands at 2 k-points): 24 s on 32 vCPUs (AMD EPYC).", "HSE06 single point, 3 runs (cell with vacuum): from 51 s (24 atoms, 6 k-points) to 2.7 min (48 atoms, 4 k-points) on 16 vCPUs (AMD EPYC), summing to 4.5 min.", "Together these used 7.2 vCPU-hours.", "These runs were for 4 cuts of its faces together."]}}